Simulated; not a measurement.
{"formula": "Sc2IrSn", "space_group": "P4/mmm", "property": "optical response and colour of a metal", "method": {"name": "r²SCAN", "program": "dft", "known_error": "In our tests on 21 metals, its reflectance near 633 nm missed the measured one by 4 percentage points in the median, but by 19 to 28 in copper, TiN and AuAl₂, and in an earlier test by 38 in VN."}, "notes": ["The spectrum is that of independent particles, without local fields or spin–orbit coupling. The free electrons' damping isn't calculated, but taken as 0.1 eV. The transitions between bands are smeared by 0.1 eV, and their lifetimes, which would smooth peaks and dips, are left out.", "A reflectance is a flat surface's at normal incidence, and the colour is that of its mirror reflection in daylight. They and ε are means over polarisations. The film is free-standing and has that mean ε, and the sunlight is AM1.5G. The sphere is far smaller than the wavelength, and a value for a range is a mean over photon energy.", "The lowest plasmon is taken as the first energy at which ε₁ rises through zero with an ε₂ under 2, or under 5 if that zero is sharp. The strongest peak of energy loss can lie far higher. Over 8 eV ε₁ often grazes zero, so the plasmon can be many eV wide, and another zero could have counted. Its energy hasn't been tested against measurement."], "values": {"unscreened_plasma_energy_of_free_electrons_eV": 3.99, "least_unscreened_plasma_energy_over_polarisations_eV": 3.68, "polarisation_of_plasmon_and_onset": "along c", "lowest_plasmon_eV": 13.37, "interband_onset_eV": null, "reflectance_percent": {"450 nm": 52, "550 nm": 51, "633 nm": 50, "650 nm": 51}, "permittivity_at_633_nm": {"ε1": 4.7, "ε2": 21}, "interband_ε2": {"0.5 eV": 15, "0.75 eV": 24, "1 eV": 27, "1.25 eV": 34, "1.5 eV": 32, "2 eV": 21, "3 eV": 17, "5 eV": 13}, "colour_CIELAB": {"L*": 77, "a*": 0, "b*": -1, "C*": 1}, "sunlight_absorbed_by_an_opaque_piece_percent": 45, "daylight_through_a_10_nm_film_percent": 21, "width_of_hyperbolic_range_eV": 0.0, "absorption_of_a_small_sphere_in_water_um2_per_um3": {"400 to 700 nm": 12, "700 to 1350 nm": 4.8}, "mean_interband_ε2_from_800_to_2500_nm": 28}, "structure": {"cell": {"a": 3.137, "c": 7.997}, "sites": [["Sc", "2g", 0, 0, 0.2103], ["Ir", "1c", 0.5, 0.5, 0], ["Sn", "1d", 0.5, 0.5, 0.5]], "relaxed_in": "r²SCAN", "starting_structure": "a calculated one from the Alexandria database"}, "ground_state": {"method": "r²SCAN", "program": "dft", "energy_above_hull_meV_per_atom": 72, "magnetic_order": "none"}, "notes_on_the_results": {"notes": ["The free electrons' plasma energy is 3.99 eV (3.7 across c and 4.5 along c). The plasmon is given for light polarised along c, where the crystal conducts best. That polarisation's ε₁ first rises through zero at 1.49 eV, but with an ε₂ of 15 that is too damped to count as a plasmon. The lowest zero that is sharp, or has little loss, is the plasmon at 13.37 eV.", "Up to 8 eV, the mean ε₂ of the transitions between bands has local peaks of 40 at 1.4 eV and 17 at 4.6 eV. For light polarised along c, the ε₂ of the transitions between bands is already over 1 at 0.3 eV, the lowest energy that is looked at, so no onset is given. A clear window, in which it stays under 1 just above the plasmon, is looked for only where the plasmon lies under 5 eV.", "At 633 nm, depending on the polarisation, it reflects 54% across c and 44% along c, a contrast of 10 points.", "The absorption of a small sphere of it in water has no strong, clear peak between 0.5 and 5 eV, but rises to 40 μm² per μm³ by 5 eV. The sphere's plasmon needs ε₁ near −3.5 and a small ε₂.", "From 2.65 eV to 4.67 eV, ε₁ is negative for one polarisation and positive for another, and that is the widest of several such stretches. But to count as hyperbolic it has to be larger in size than ε₂ in both, and no such range is 0.05 eV wide. Within that stretch it comes nearest at 4.45 eV, where ε is −5.4 + 14i across c and 8.8 + 22i along c."]}, "run_times": {"this_property": ["r²SCAN single point with independent-particle optics (4 atoms, 726 k-points, 363-point k-mesh for the optics, 67 bands, k·p interpolation between the k-points): 34 s on 4 vCPUs (AMD EPYC)."]}}